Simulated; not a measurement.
{"formula": "CuGaTeSe", "space_group": "Cc", "property": "point defect", "of": {"defect": "F on Te's site"}, "method": {"name": "HSE06 supercell at one k-point, with the atoms held where r²SCAN+rVV10 left them after a search in PBEsol, and corrected for its size", "program": "VASP 6.6.1, with our DFT code for the band gap and the permittivities, and pydefect 0.10.1 for the correction"}, "notes": ["Charges from +1 to −1 were calculated, in a supercell of 48 atoms whose images lie 10.8 Å apart. There, at one mean-value k-point, away from Γ, VASP relaxed eleven defect structures with PBEsol, and then, with r²SCAN+rVV10, the best at each charge that the defect held. A relaxation stops, often at its first step in the second functional, once it is predicted to gain under 4 meV more in the first or 8 meV in the second, and that gain is counted. One that runs out of steps may have up to 50 meV left. The size correction (after Kumagai and Oba) uses a static permittivity of 12.4 to 13.5 by axis.", "Only the nearest neighbours are listed, so longer bonds may be left out.", "The remaining notes are on the crystal's structure and ground state.", "r²SCAN+rVV10 puts Cu's and Ag's filled d levels too high, so such a compound's gap is typically 0.6 to 1.1 eV too narrow, and can close."], "values": {"host_band_gap_eV": 1.36, "stable_charges": [1, -1], "transition_levels": [{"charges": "+1/-1", "above_valence_band_eV": 0.79, "below_conduction_band_eV": 0.57}]}, "structure": {"cell": {"a": 8.189, "b": 8.187, "c": 7.026, "beta": 125.01}, "sites": [["Cu", "4a", 0, 0.138, 0], ["Ga", "4a", 0.0242, 0.3854, 0.4995], ["Te", "4a", 0.1337, 0.1195, 0.7503], ["Se", "4a", 0.1417, 0.3725, 0.2492]], "relaxed_in": "r²SCAN+rVV10", "starting_structure": "a calculated one from the Open Quantum Materials Database"}, "ground_state": {"method": "r²SCAN+rVV10", "program": "our DFT code", "energy_above_hull_meV_per_atom": 14, "magnetic_order": "none"}, "notes_on_the_results": {"notes": ["VASP then ran HSE06 on three of the defect's structures and on the perfect cell, with the atoms held. Those are the states that were stable in r²SCAN or might become so, and the hybrid hasn't tested any other charge. The valence-band top is the perfect cell's highest level, moved by r²SCAN's step from its k-point to the true top, and the gap of 1.4 eV is HSE06's by our DFT code. These values leave out spin–orbit coupling, which narrows the ground state's gap by 0.08 eV.", "As the Fermi level rises through the gap, the defect's charge goes from +1 to −1. (+1/−1) lies 0.79 eV above the valence-band top and 0.57 eV below the conduction-band bottom. It takes more than one electron at once (negative U), and there the charge 0 lies 0.21 eV higher.", "Counting from the valence-band top, the study from r²SCAN+rVV10's energies, in the same gap, has (+1/−1) at 0.69 eV.", "At a charge of +1, it has 2 Ga at 2.00 to 2.03 Å, where Te had 2 Cu at 2.55 Å and 2 Ga at 2.62 Å (of which 2 Cu are now 3.69 to 3.82 Å away), and lies 1.1 Å off the site. At a charge of −1, it has 1 Ga at 1.89 Å and 1 Cu at 2.15 Å, where Te had 2 Cu at 2.55 Å and 2 Ga at 2.62 Å (of which 1 Cu is now 3.35 Å away and 1 Ga is now 3.23 Å away), and lies 1.0 Å off the site, and one Ga atom has moved 1.1 Å towards the defect's site."], "on_the_method": {"known_error": "Twenty donors' levels were 0.13 eV from measured ones on average, but the eight deeper than 0.1 eV were 0.3 off and the worst 1.2."}}, "run_times": {"this_property": ["Our DFT code, r²SCAN single point, 2 runs (8 atoms): 7 s (60 k-points) and 16 s (200 k-points) on 4 vCPUs (AMD EPYC).", "Our DFT code, r²SCAN single point with band energies (8 atoms, 128 k-points, bands at 172 k-points): 19 s on 16 vCPUs (AMD EPYC).", "Our DFT code, r²SCAN single point with band energies (8 atoms, 128 k-points, bands at 5 k-points): 12 s on 4 vCPUs (AMD EPYC).", "Our DFT code, HSE06 single point with band energies (8 atoms, 75 k-points, bands at 2 k-points): 2.0 min on 16 vCPUs (AMD EPYC).", "Our DFT code, r²SCAN single point with band energies (8 atoms, 100 k-points, bands at 4 k-points): 14 s on 4 vCPUs (AMD EPYC).", "Our DFT code, r²SCAN DFPT Γ-point phonons, permittivity and Born charges with their ground state (8 atoms, 200 k-points, further k-points of its own for the field's response): 4.8 min on 16 vCPUs (AMD EPYC).", "pydefect, finite-size charge corrections, 12 runs: 2 s each on 4 vCPUs, summing to 24 s.", "Its runs, timed or not, include those on the perfect crystal, and the semilocal search for the defect's structures."]}}